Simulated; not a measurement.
{"formula": "VPd3Pt", "space_group": "Cmcm", "property": "Bader charges", "method": {"name": "r²SCAN, with Bader's analysis of the density", "program": "our DFT code", "known_error": "In our tests on over 100 crystals, our DFT code's and VASP's mean charges of an element differed by 0.01 e in the median, and by about 0.3 e at most, in perchlorates, where our DFT code's match a calculation with all the electrons."}, "notes": ["Sites are numbered by element in the order of the structure's list, and are given only where an element's atoms differ by 0.05 e or more.", "A Bader charge is not an oxidation state: in a salt it's usually smaller, and in an alloy it also counts how the atoms share the space.", "Our own script averages the atoms' charges, and gives any maximum of the density on a bond between two like atoms of a non-metal or metalloid to those atoms.", "Electrons between the atoms, as in an electride, count as an atom's unless the density has a maximum there.", "The values leave out spin–orbit coupling.", "The remaining notes are on the crystal's structure and ground state.", "r²SCAN can give a metal moments that are too large, or that the real one lacks, and can choose the wrong order."], "values": {"mean_charges_e": {"V": 1.35, "Pd": -0.22, "Pt": -0.67}, "charges_of_unlike_sites_e": {"Pd1": -0.17, "Pd2": -0.32, "Pd3": -0.18}, "mean_basin_volumes_Å3": {"V": 9.7, "Pd": 15.3, "Pt": 17.8}}, "structure": {"cell": {"a": 3.877, "b": 19.63, "c": 3.852}, "sites": [["V", "4c", 0, 0.1509, 0.25], ["Pd", "4c", 0, 0.551, 0.25], ["Pd", "4c", 0, 0.7505, 0.25], ["Pd", "4c", 0, 0.9466, 0.25], ["Pt", "4c", 0, 0.3507, 0.25]], "relaxed_in": "r²SCAN", "starting_structure": "a calculated one from the Alexandria database"}, "ground_state": {"method": "r²SCAN", "program": "our DFT code", "energy_above_hull_meV_per_atom": 15, "magnetic_order": "antiferromagnetic"}, "run_times": {"this_property": ["Our DFT code, r²SCAN single point with Bader charges (20 atoms, 324 k-points, spin-polarised): 2.4 min on 16 vCPUs (AMD EPYC)."]}}